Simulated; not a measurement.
{"series": "NH, at the vacancy that S7 leaves in a stack of amorphous HfO₂ on monolayer MoS₂, and in stacks of the same bonding, by the sheet's metal", "what_changes": "the sheet's metal", "about": "These values are gathered from the members' own records, and the series may have further members that aren't given here. A pair of members is compared in the methods that have both. The methods disagree on it if two put it in opposite orders, each by more than any stated margin, and it's otherwise too close to tell if one is within that margin. Signs are counted likewise. A percentage is null where the mean size is within the margin. Agreement between methods doesn't show that they're right.", "quantities": [{"quantity": "the binding energy against the free atoms or radicals, in eV, with the Fermi level at mid-gap in the material that each member names", "methods_and_checks": [{"for": ["Mo: a vacancy of S, with monolayer MoS₂"], "about": "Plane-wave PAW DFT, with waves that fade out about a cutoff of 510 eV and end at 561, the one k-point (¼, ¼, ¼) and 0.01 eV of Gaussian smearing. The meta-GGA r²SCAN and the screened hybrid HSE06 each relaxed all the atoms, at a fixed lattice. In this stack r²SCAN has rVV10 and HSE06 has D3(BJ), and the others have no dispersion. In the model that corrects for periodic images, the sheet has its bulk crystal's permittivities over one layer's spacing, and a further 0.6 Å of vacuum, with smoothed edges, parts it from the insulator on each side. That width was fitted to the far atoms' potentials in 58 charged states of such stacks with glasses, and in five with h-BN. The learned potential PET-MAD proposed the forms. Each defect is in its lowest held charge, and a group such as OH is whole unless a note says otherwise. A layer's band edges are calculated apart, in the same functional on a k-mesh, and lined up by the potential at its inner atoms. They are the bulk material's, and lack a thin layer's confinement, though a monolayer's are those of the lone sheet. A crystal's have r²SCAN's shift from spin–orbit coupling, which nothing else has, and a glass's lie in the tails of its bands. Against 10 measured activation energies of H₂'s reaction with dangling bonds and of the H's loss, with zero-point terms, HSE06 was 0.35 eV off on average (16% of their size). That missed our marks, but beat predicting no change between like cases. The others' mean misses were: HISS 0.36 eV (17%), r²SCAN 0.39 eV (18%). At the Si and Ge of a channel, its barriers counted from H₂ in the gas were on average 0.33 eV too low (21%), and its energies to free an H atom 0.48 eV too high (18%). Some of the measured barriers count from H₂ dissolved in the oxide, which could move that first error by 0.1 eV (6%) either way. Those are all in Si, SiGe, SiC or SiO₂, and no other material's, passivant's or step's energy was checked. r²SCAN's anharmonic X–H stretches were on average 2.6% from 12 measured ones, some of them on free surfaces. That failed our check, as it did no better between like cases than predicting no change. Against 10 measured levels of dangling bonds at Si and SiC under SiO₂, HSE06 was 0.58 eV off on average (28% of the gap). That failed our check, as it did no better between like cases than predicting no change. On Si its +1/0 levels were on average 0.31 eV too low (28%), and its 0/−1 levels 0.13 eV too high (12%). On SiC those of a C adatom over a second-layer C, which may not be the measured centre, were 2.01 eV too high (62%). Against 46 measured levels of main-group defects in bulk crystals, placed in the middle of such stacks' channels, HSE06 gave a value for 43, and was 0.13 eV off on average (7% of the gap). That missed our marks, but beat predicting no change between like cases. Against 24 measured levels of transition metals placed likewise, HSE06 was 0.18 eV off on average (13% of the gap). That passed our check. Against 9 measured levels in insulators, which are less surely assigned, HSE06 gave a value for 7, and was 0.54 eV off on average (8% of the insulator's calculated gap), mostly too low. That missed our marks, but beat predicting no change between like cases. Against 36 measured valence offsets at insulators, HSE06 was 0.73 eV off on average (36% of their size), mostly too low. That missed our marks, but beat predicting no change between like cases. HSE06's isotropic hyperfine couplings were a median of 22% from 9 measured ones. That missed our marks, but beat predicting no change between like cases."}, {"for": ["W: a vacancy of S, with monolayer WS₂"], "about": "Plane-wave PAW DFT, with waves that fade out about a cutoff of 510 eV and end at 561, the one k-point (¼, ¼, ¼) and 0.01 eV of Gaussian smearing. The meta-GGA r²SCAN and the screened hybrid HSE06 each relaxed all the atoms, at a fixed lattice. In this stack r²SCAN has rVV10 and HSE06 has D3(BJ), and the others have no dispersion. In the model that corrects for periodic images, the sheet has its bulk crystal's permittivities over one layer's spacing, and a further 0.6 Å of vacuum, with smoothed edges, parts it from the insulator on each side. That width was fitted to the far atoms' potentials in 58 charged states of such stacks with glasses, and in five with h-BN. The learned potential PET-MAD proposed the forms. Each defect is in its lowest held charge, and a group such as OH is whole unless a note says otherwise. A layer's band edges are calculated apart, in the same functional on a k-mesh, and lined up by the potential at its inner atoms. They are the bulk material's, and lack a thin layer's confinement, though a monolayer's are those of the lone sheet. A crystal's have r²SCAN's shift from spin–orbit coupling, which nothing else has, and a glass's lie in the tails of its bands. Against 10 measured activation energies of H₂'s reaction with dangling bonds and of the H's loss, with zero-point terms, HSE06 was 0.35 eV off on average (16% of their size). That missed our marks, but beat predicting no change between like cases. The others' mean misses were: HISS 0.36 eV (17%), r²SCAN 0.39 eV (18%). At the Si and Ge of a channel, its barriers counted from H₂ in the gas were on average 0.33 eV too low (21%), and its energies to free an H atom 0.48 eV too high (18%). Some of the measured barriers count from H₂ dissolved in the oxide, which could move that first error by 0.1 eV (6%) either way. Those are all in Si, SiGe, SiC or SiO₂, and no other material's, passivant's or step's energy was checked. r²SCAN's anharmonic X–H stretches were on average 2.6% from 12 measured ones, some of them on free surfaces. That failed our check, as it did no better between like cases than predicting no change. Against 10 measured levels of dangling bonds at Si and SiC under SiO₂, HSE06 was 0.58 eV off on average (28% of the gap). That failed our check, as it did no better between like cases than predicting no change. On Si its +1/0 levels were on average 0.31 eV too low (28%), and its 0/−1 levels 0.13 eV too high (12%). On SiC those of a C adatom over a second-layer C, which may not be the measured centre, were 2.01 eV too high (62%). Against 46 measured levels of main-group defects in bulk crystals, placed in the middle of such stacks' channels, HSE06 gave a value for 43, and was 0.13 eV off on average (7% of the gap). That missed our marks, but beat predicting no change between like cases. Against 24 measured levels of transition metals placed likewise, HSE06 was 0.18 eV off on average (13% of the gap). That passed our check. Against 9 measured levels in insulators, which are less surely assigned, HSE06 gave a value for 7, and was 0.54 eV off on average (8% of the insulator's calculated gap), mostly too low. That missed our marks, but beat predicting no change between like cases. Against 36 measured valence offsets at insulators, HSE06 was 0.73 eV off on average (36% of their size), mostly too low. That missed our marks, but beat predicting no change between like cases. HSE06's isotropic hyperfine couplings were a median of 22% from 9 measured ones. That missed our marks, but beat predicting no change between like cases."}], "members": [{"member": "Mo: a vacancy of S, with monolayer MoS₂", "note": "In HSE06's charge +2 the group has come apart, as H200 has left it. In HSE06's charge +1 the group has come apart, as H200 has left it. Bare: In r²SCAN charge −1 lies 0.12 eV lower, by its relaxation alone, once the defect has moved to a site nearby, which isn't counted here. With the passivant: In r²SCAN charge 0 lies 0.17 eV lower, by its relaxation alone, once the defect has moved to a site nearby, which isn't counted here. With the passivant: In HSE06's charge +2 the whole sheet has slid along the film, as only so small a cell allows. That is in its energy.", "HSE06": 6.65, "HISS": 6.27, "r²SCAN": 6.49}, {"member": "W: a vacancy of S, with monolayer WS₂", "note": "In HSE06's charge +2 the group has come apart, as H200 has left it. In HSE06's charge +1 the group has come apart, as H200 has left it. With the passivant: In r²SCAN charge 0 lies 0.11 eV lower, by its relaxation alone, once the defect has moved to a site nearby, which isn't counted here.", "HSE06": 6.96, "HISS": 6.6, "r²SCAN": 6.8}], "agreement": {"margin": 0.05, "all methods": {"on_each_member's_sign": {"agree": 2, "disagree": 0}, "on_each_pair's_order": {"agree": 1, "disagree": 0}}, "HISS against HSE06": {"on_each_member's_sign": {"agree": 2, "disagree": 0}, "on_each_pair's_order": {"agree": 1, "disagree": 0}, "mean_difference": -0.37, "mean_absolute_difference_as_percent_of_the_mean_size": 5.4, "mean_absolute_difference_in_changes_between_members_as_percent_of_their_mean_size": 6.5}, "r²SCAN against HSE06": {"on_each_member's_sign": {"agree": 2, "disagree": 0}, "on_each_pair's_order": {"agree": 1, "disagree": 0}, "mean_difference": -0.16, "mean_absolute_difference_as_percent_of_the_mean_size": 2.4, "mean_absolute_difference_in_changes_between_members_as_percent_of_their_mean_size": 0.0}}}, {"quantity": "the energy that passivation takes up, in eV, with atoms exchanged with their elements and the Fermi level at mid-gap in the material that each member names", "methods_and_checks": [{"for": ["Mo: a vacancy of S, with monolayer MoS₂"], "about": "Plane-wave PAW DFT, with waves that fade out about a cutoff of 510 eV and end at 561, the one k-point (¼, ¼, ¼) and 0.01 eV of Gaussian smearing. The meta-GGA r²SCAN and the screened hybrid HSE06 each relaxed all the atoms, at a fixed lattice. In this stack r²SCAN has rVV10 and HSE06 has D3(BJ), and the others have no dispersion. In the model that corrects for periodic images, the sheet has its bulk crystal's permittivities over one layer's spacing, and a further 0.6 Å of vacuum, with smoothed edges, parts it from the insulator on each side. That width was fitted to the far atoms' potentials in 58 charged states of such stacks with glasses, and in five with h-BN. The learned potential PET-MAD proposed the forms. Each defect is in its lowest held charge, and a group such as OH is whole unless a note says otherwise. A layer's band edges are calculated apart, in the same functional on a k-mesh, and lined up by the potential at its inner atoms. They are the bulk material's, and lack a thin layer's confinement, though a monolayer's are those of the lone sheet. A crystal's have r²SCAN's shift from spin–orbit coupling, which nothing else has, and a glass's lie in the tails of its bands. Against 10 measured activation energies of H₂'s reaction with dangling bonds and of the H's loss, with zero-point terms, HSE06 was 0.35 eV off on average (16% of their size). That missed our marks, but beat predicting no change between like cases. The others' mean misses were: HISS 0.36 eV (17%), r²SCAN 0.39 eV (18%). At the Si and Ge of a channel, its barriers counted from H₂ in the gas were on average 0.33 eV too low (21%), and its energies to free an H atom 0.48 eV too high (18%). Some of the measured barriers count from H₂ dissolved in the oxide, which could move that first error by 0.1 eV (6%) either way. Those are all in Si, SiGe, SiC or SiO₂, and no other material's, passivant's or step's energy was checked. r²SCAN's anharmonic X–H stretches were on average 2.6% from 12 measured ones, some of them on free surfaces. That failed our check, as it did no better between like cases than predicting no change. Against 10 measured levels of dangling bonds at Si and SiC under SiO₂, HSE06 was 0.58 eV off on average (28% of the gap). That failed our check, as it did no better between like cases than predicting no change. On Si its +1/0 levels were on average 0.31 eV too low (28%), and its 0/−1 levels 0.13 eV too high (12%). On SiC those of a C adatom over a second-layer C, which may not be the measured centre, were 2.01 eV too high (62%). Against 46 measured levels of main-group defects in bulk crystals, placed in the middle of such stacks' channels, HSE06 gave a value for 43, and was 0.13 eV off on average (7% of the gap). That missed our marks, but beat predicting no change between like cases. Against 24 measured levels of transition metals placed likewise, HSE06 was 0.18 eV off on average (13% of the gap). That passed our check. Against 9 measured levels in insulators, which are less surely assigned, HSE06 gave a value for 7, and was 0.54 eV off on average (8% of the insulator's calculated gap), mostly too low. That missed our marks, but beat predicting no change between like cases. Against 36 measured valence offsets at insulators, HSE06 was 0.73 eV off on average (36% of their size), mostly too low. That missed our marks, but beat predicting no change between like cases. HSE06's isotropic hyperfine couplings were a median of 22% from 9 measured ones. That missed our marks, but beat predicting no change between like cases."}, {"for": ["W: a vacancy of S, with monolayer WS₂"], "about": "Plane-wave PAW DFT, with waves that fade out about a cutoff of 510 eV and end at 561, the one k-point (¼, ¼, ¼) and 0.01 eV of Gaussian smearing. The meta-GGA r²SCAN and the screened hybrid HSE06 each relaxed all the atoms, at a fixed lattice. In this stack r²SCAN has rVV10 and HSE06 has D3(BJ), and the others have no dispersion. In the model that corrects for periodic images, the sheet has its bulk crystal's permittivities over one layer's spacing, and a further 0.6 Å of vacuum, with smoothed edges, parts it from the insulator on each side. That width was fitted to the far atoms' potentials in 58 charged states of such stacks with glasses, and in five with h-BN. The learned potential PET-MAD proposed the forms. Each defect is in its lowest held charge, and a group such as OH is whole unless a note says otherwise. A layer's band edges are calculated apart, in the same functional on a k-mesh, and lined up by the potential at its inner atoms. They are the bulk material's, and lack a thin layer's confinement, though a monolayer's are those of the lone sheet. A crystal's have r²SCAN's shift from spin–orbit coupling, which nothing else has, and a glass's lie in the tails of its bands. Against 10 measured activation energies of H₂'s reaction with dangling bonds and of the H's loss, with zero-point terms, HSE06 was 0.35 eV off on average (16% of their size). That missed our marks, but beat predicting no change between like cases. The others' mean misses were: HISS 0.36 eV (17%), r²SCAN 0.39 eV (18%). At the Si and Ge of a channel, its barriers counted from H₂ in the gas were on average 0.33 eV too low (21%), and its energies to free an H atom 0.48 eV too high (18%). Some of the measured barriers count from H₂ dissolved in the oxide, which could move that first error by 0.1 eV (6%) either way. Those are all in Si, SiGe, SiC or SiO₂, and no other material's, passivant's or step's energy was checked. r²SCAN's anharmonic X–H stretches were on average 2.6% from 12 measured ones, some of them on free surfaces. That failed our check, as it did no better between like cases than predicting no change. Against 10 measured levels of dangling bonds at Si and SiC under SiO₂, HSE06 was 0.58 eV off on average (28% of the gap). That failed our check, as it did no better between like cases than predicting no change. On Si its +1/0 levels were on average 0.31 eV too low (28%), and its 0/−1 levels 0.13 eV too high (12%). On SiC those of a C adatom over a second-layer C, which may not be the measured centre, were 2.01 eV too high (62%). Against 46 measured levels of main-group defects in bulk crystals, placed in the middle of such stacks' channels, HSE06 gave a value for 43, and was 0.13 eV off on average (7% of the gap). That missed our marks, but beat predicting no change between like cases. Against 24 measured levels of transition metals placed likewise, HSE06 was 0.18 eV off on average (13% of the gap). That passed our check. Against 9 measured levels in insulators, which are less surely assigned, HSE06 gave a value for 7, and was 0.54 eV off on average (8% of the insulator's calculated gap), mostly too low. That missed our marks, but beat predicting no change between like cases. Against 36 measured valence offsets at insulators, HSE06 was 0.73 eV off on average (36% of their size), mostly too low. That missed our marks, but beat predicting no change between like cases. HSE06's isotropic hyperfine couplings were a median of 22% from 9 measured ones. That missed our marks, but beat predicting no change between like cases."}], "members": [{"member": "Mo: a vacancy of S, with monolayer MoS₂", "note": "In HSE06's charge +2 the group has come apart, as H200 has left it. In HSE06's charge +1 the group has come apart, as H200 has left it. Bare: In r²SCAN charge −1 lies 0.12 eV lower, by its relaxation alone, once the defect has moved to a site nearby, which isn't counted here. With the passivant: In r²SCAN charge 0 lies 0.17 eV lower, by its relaxation alone, once the defect has moved to a site nearby, which isn't counted here. With the passivant: In HSE06's charge +2 the whole sheet has slid along the film, as only so small a cell allows. That is in its energy.", "HSE06": -3.18, "HISS": -2.97, "r²SCAN": -3.03}, {"member": "W: a vacancy of S, with monolayer WS₂", "note": "In HSE06's charge +2 the group has come apart, as H200 has left it. In HSE06's charge +1 the group has come apart, as H200 has left it. With the passivant: In r²SCAN charge 0 lies 0.11 eV lower, by its relaxation alone, once the defect has moved to a site nearby, which isn't counted here.", "HSE06": -3.49, "HISS": -3.3, "r²SCAN": -3.34}], "agreement": {"margin": 0.05, "all methods": {"on_each_member's_sign": {"agree": 2, "disagree": 0}, "on_each_pair's_order": {"agree": 1, "disagree": 0}}, "HISS against HSE06": {"on_each_member's_sign": {"agree": 2, "disagree": 0}, "on_each_pair's_order": {"agree": 1, "disagree": 0}, "mean_difference": 0.2, "mean_absolute_difference_as_percent_of_the_mean_size": 6.0, "mean_absolute_difference_in_changes_between_members_as_percent_of_their_mean_size": 6.5}, "r²SCAN against HSE06": {"on_each_member's_sign": {"agree": 2, "disagree": 0}, "on_each_pair's_order": {"agree": 1, "disagree": 0}, "mean_difference": 0.15, "mean_absolute_difference_as_percent_of_the_mean_size": 4.5, "mean_absolute_difference_in_changes_between_members_as_percent_of_their_mean_size": 0.0}}}, {"quantity": "the level +2/+1 with the passivant, in eV over the valence edge of the material that each member names", "methods_and_checks": [{"for": ["Mo: a vacancy of S, with monolayer MoS₂"], "about": "Plane-wave PAW DFT, with waves that fade out about a cutoff of 510 eV and end at 561, the one k-point (¼, ¼, ¼) and 0.01 eV of Gaussian smearing. The meta-GGA r²SCAN and the screened hybrid HSE06 each relaxed all the atoms, at a fixed lattice. In this stack r²SCAN has rVV10 and HSE06 has D3(BJ), and the others have no dispersion. In the model that corrects for periodic images, the sheet has its bulk crystal's permittivities over one layer's spacing, and a further 0.6 Å of vacuum, with smoothed edges, parts it from the insulator on each side. That width was fitted to the far atoms' potentials in 58 charged states of such stacks with glasses, and in five with h-BN. The learned potential PET-MAD proposed the forms. Each defect is in its lowest held charge, and a group such as OH is whole unless a note says otherwise. A layer's band edges are calculated apart, in the same functional on a k-mesh, and lined up by the potential at its inner atoms. They are the bulk material's, and lack a thin layer's confinement, though a monolayer's are those of the lone sheet. A crystal's have r²SCAN's shift from spin–orbit coupling, which nothing else has, and a glass's lie in the tails of its bands. Against 10 measured activation energies of H₂'s reaction with dangling bonds and of the H's loss, with zero-point terms, HSE06 was 0.35 eV off on average (16% of their size). That missed our marks, but beat predicting no change between like cases. The others' mean misses were: HISS 0.36 eV (17%), r²SCAN 0.39 eV (18%). At the Si and Ge of a channel, its barriers counted from H₂ in the gas were on average 0.33 eV too low (21%), and its energies to free an H atom 0.48 eV too high (18%). Some of the measured barriers count from H₂ dissolved in the oxide, which could move that first error by 0.1 eV (6%) either way. Those are all in Si, SiGe, SiC or SiO₂, and no other material's, passivant's or step's energy was checked. r²SCAN's anharmonic X–H stretches were on average 2.6% from 12 measured ones, some of them on free surfaces. That failed our check, as it did no better between like cases than predicting no change. Against 10 measured levels of dangling bonds at Si and SiC under SiO₂, HSE06 was 0.58 eV off on average (28% of the gap). That failed our check, as it did no better between like cases than predicting no change. On Si its +1/0 levels were on average 0.31 eV too low (28%), and its 0/−1 levels 0.13 eV too high (12%). On SiC those of a C adatom over a second-layer C, which may not be the measured centre, were 2.01 eV too high (62%). Against 46 measured levels of main-group defects in bulk crystals, placed in the middle of such stacks' channels, HSE06 gave a value for 43, and was 0.13 eV off on average (7% of the gap). That missed our marks, but beat predicting no change between like cases. Against 24 measured levels of transition metals placed likewise, HSE06 was 0.18 eV off on average (13% of the gap). That passed our check. Against 9 measured levels in insulators, which are less surely assigned, HSE06 gave a value for 7, and was 0.54 eV off on average (8% of the insulator's calculated gap), mostly too low. That missed our marks, but beat predicting no change between like cases. Against 36 measured valence offsets at insulators, HSE06 was 0.73 eV off on average (36% of their size), mostly too low. That missed our marks, but beat predicting no change between like cases. HSE06's isotropic hyperfine couplings were a median of 22% from 9 measured ones. That missed our marks, but beat predicting no change between like cases."}, {"for": ["W: a vacancy of S, with monolayer WS₂"], "about": "Plane-wave PAW DFT, with waves that fade out about a cutoff of 510 eV and end at 561, the one k-point (¼, ¼, ¼) and 0.01 eV of Gaussian smearing. The meta-GGA r²SCAN and the screened hybrid HSE06 each relaxed all the atoms, at a fixed lattice. In this stack r²SCAN has rVV10 and HSE06 has D3(BJ), and the others have no dispersion. In the model that corrects for periodic images, the sheet has its bulk crystal's permittivities over one layer's spacing, and a further 0.6 Å of vacuum, with smoothed edges, parts it from the insulator on each side. That width was fitted to the far atoms' potentials in 58 charged states of such stacks with glasses, and in five with h-BN. The learned potential PET-MAD proposed the forms. Each defect is in its lowest held charge, and a group such as OH is whole unless a note says otherwise. A layer's band edges are calculated apart, in the same functional on a k-mesh, and lined up by the potential at its inner atoms. They are the bulk material's, and lack a thin layer's confinement, though a monolayer's are those of the lone sheet. A crystal's have r²SCAN's shift from spin–orbit coupling, which nothing else has, and a glass's lie in the tails of its bands. Against 10 measured activation energies of H₂'s reaction with dangling bonds and of the H's loss, with zero-point terms, HSE06 was 0.35 eV off on average (16% of their size). That missed our marks, but beat predicting no change between like cases. The others' mean misses were: HISS 0.36 eV (17%), r²SCAN 0.39 eV (18%). At the Si and Ge of a channel, its barriers counted from H₂ in the gas were on average 0.33 eV too low (21%), and its energies to free an H atom 0.48 eV too high (18%). Some of the measured barriers count from H₂ dissolved in the oxide, which could move that first error by 0.1 eV (6%) either way. Those are all in Si, SiGe, SiC or SiO₂, and no other material's, passivant's or step's energy was checked. r²SCAN's anharmonic X–H stretches were on average 2.6% from 12 measured ones, some of them on free surfaces. That failed our check, as it did no better between like cases than predicting no change. Against 10 measured levels of dangling bonds at Si and SiC under SiO₂, HSE06 was 0.58 eV off on average (28% of the gap). That failed our check, as it did no better between like cases than predicting no change. On Si its +1/0 levels were on average 0.31 eV too low (28%), and its 0/−1 levels 0.13 eV too high (12%). On SiC those of a C adatom over a second-layer C, which may not be the measured centre, were 2.01 eV too high (62%). Against 46 measured levels of main-group defects in bulk crystals, placed in the middle of such stacks' channels, HSE06 gave a value for 43, and was 0.13 eV off on average (7% of the gap). That missed our marks, but beat predicting no change between like cases. Against 24 measured levels of transition metals placed likewise, HSE06 was 0.18 eV off on average (13% of the gap). That passed our check. Against 9 measured levels in insulators, which are less surely assigned, HSE06 gave a value for 7, and was 0.54 eV off on average (8% of the insulator's calculated gap), mostly too low. That missed our marks, but beat predicting no change between like cases. Against 36 measured valence offsets at insulators, HSE06 was 0.73 eV off on average (36% of their size), mostly too low. That missed our marks, but beat predicting no change between like cases. HSE06's isotropic hyperfine couplings were a median of 22% from 9 measured ones. That missed our marks, but beat predicting no change between like cases."}], "members": [{"member": "Mo: a vacancy of S, with monolayer MoS₂", "note": "In HSE06's charge +2 the group has come apart, as H200 has left it. In HSE06's charge +1 the group has come apart, as H200 has left it. Bare: In r²SCAN charge −1 lies 0.12 eV lower, by its relaxation alone, once the defect has moved to a site nearby, which isn't counted here. With the passivant: In r²SCAN charge 0 lies 0.17 eV lower, by its relaxation alone, once the defect has moved to a site nearby, which isn't counted here. With the passivant: In HSE06's charge +2 the whole sheet has slid along the film, as only so small a cell allows. That is in its energy.", "HSE06": 0.25, "HISS": 0.12, "TASK": 0.27, "r²SCAN": 0.15}, {"member": "W: a vacancy of S, with monolayer WS₂", "note": "In HSE06's charge +2 the group has come apart, as H200 has left it. In HSE06's charge +1 the group has come apart, as H200 has left it. With the passivant: In r²SCAN charge 0 lies 0.11 eV lower, by its relaxation alone, once the defect has moved to a site nearby, which isn't counted here.", "HSE06": -0.01, "HISS": -0.09, "TASK": 0.06, "r²SCAN": -0.07}], "agreement": {"margin": 0.05, "HISS against HSE06": {"on_each_member's_sign": {"agree": 1, "disagree": 0, "too_close_to_tell": 1}, "on_each_pair's_order": {"agree": 1, "disagree": 0}, "mean_difference": -0.105, "mean_absolute_difference_as_percent_of_the_mean_size": 80.8, "mean_absolute_difference_in_changes_between_members_as_percent_of_their_mean_size": 19.2}, "TASK against HSE06": {"on_each_member's_sign": {"agree": 1, "disagree": 0, "too_close_to_tell": 1}, "on_each_pair's_order": {"agree": 1, "disagree": 0}, "mean_difference": 0.045, "mean_absolute_difference_as_percent_of_the_mean_size": 34.6, "mean_absolute_difference_in_changes_between_members_as_percent_of_their_mean_size": 19.2}, "r²SCAN against HSE06": {"on_each_member's_sign": {"agree": 1, "disagree": 0, "too_close_to_tell": 1}, "on_each_pair's_order": {"agree": 1, "disagree": 0}, "mean_difference": -0.08, "mean_absolute_difference_as_percent_of_the_mean_size": 61.5, "mean_absolute_difference_in_changes_between_members_as_percent_of_their_mean_size": 15.4}}}, {"quantity": "the level +1/0 with the passivant, in eV over the valence edge of the material that each member names", "methods_and_checks": [{"for": ["Mo: a vacancy of S, with monolayer MoS₂"], "about": "Plane-wave PAW DFT, with waves that fade out about a cutoff of 510 eV and end at 561, the one k-point (¼, ¼, ¼) and 0.01 eV of Gaussian smearing. The meta-GGA r²SCAN and the screened hybrid HSE06 each relaxed all the atoms, at a fixed lattice. In this stack r²SCAN has rVV10 and HSE06 has D3(BJ), and the others have no dispersion. In the model that corrects for periodic images, the sheet has its bulk crystal's permittivities over one layer's spacing, and a further 0.6 Å of vacuum, with smoothed edges, parts it from the insulator on each side. That width was fitted to the far atoms' potentials in 58 charged states of such stacks with glasses, and in five with h-BN. The learned potential PET-MAD proposed the forms. Each defect is in its lowest held charge, and a group such as OH is whole unless a note says otherwise. A layer's band edges are calculated apart, in the same functional on a k-mesh, and lined up by the potential at its inner atoms. They are the bulk material's, and lack a thin layer's confinement, though a monolayer's are those of the lone sheet. A crystal's have r²SCAN's shift from spin–orbit coupling, which nothing else has, and a glass's lie in the tails of its bands. Against 10 measured activation energies of H₂'s reaction with dangling bonds and of the H's loss, with zero-point terms, HSE06 was 0.35 eV off on average (16% of their size). That missed our marks, but beat predicting no change between like cases. The others' mean misses were: HISS 0.36 eV (17%), r²SCAN 0.39 eV (18%). At the Si and Ge of a channel, its barriers counted from H₂ in the gas were on average 0.33 eV too low (21%), and its energies to free an H atom 0.48 eV too high (18%). Some of the measured barriers count from H₂ dissolved in the oxide, which could move that first error by 0.1 eV (6%) either way. Those are all in Si, SiGe, SiC or SiO₂, and no other material's, passivant's or step's energy was checked. r²SCAN's anharmonic X–H stretches were on average 2.6% from 12 measured ones, some of them on free surfaces. That failed our check, as it did no better between like cases than predicting no change. Against 10 measured levels of dangling bonds at Si and SiC under SiO₂, HSE06 was 0.58 eV off on average (28% of the gap). That failed our check, as it did no better between like cases than predicting no change. On Si its +1/0 levels were on average 0.31 eV too low (28%), and its 0/−1 levels 0.13 eV too high (12%). On SiC those of a C adatom over a second-layer C, which may not be the measured centre, were 2.01 eV too high (62%). Against 46 measured levels of main-group defects in bulk crystals, placed in the middle of such stacks' channels, HSE06 gave a value for 43, and was 0.13 eV off on average (7% of the gap). That missed our marks, but beat predicting no change between like cases. Against 24 measured levels of transition metals placed likewise, HSE06 was 0.18 eV off on average (13% of the gap). That passed our check. Against 9 measured levels in insulators, which are less surely assigned, HSE06 gave a value for 7, and was 0.54 eV off on average (8% of the insulator's calculated gap), mostly too low. That missed our marks, but beat predicting no change between like cases. Against 36 measured valence offsets at insulators, HSE06 was 0.73 eV off on average (36% of their size), mostly too low. That missed our marks, but beat predicting no change between like cases. HSE06's isotropic hyperfine couplings were a median of 22% from 9 measured ones. That missed our marks, but beat predicting no change between like cases."}, {"for": ["W: a vacancy of S, with monolayer WS₂"], "about": "Plane-wave PAW DFT, with waves that fade out about a cutoff of 510 eV and end at 561, the one k-point (¼, ¼, ¼) and 0.01 eV of Gaussian smearing. The meta-GGA r²SCAN and the screened hybrid HSE06 each relaxed all the atoms, at a fixed lattice. In this stack r²SCAN has rVV10 and HSE06 has D3(BJ), and the others have no dispersion. In the model that corrects for periodic images, the sheet has its bulk crystal's permittivities over one layer's spacing, and a further 0.6 Å of vacuum, with smoothed edges, parts it from the insulator on each side. That width was fitted to the far atoms' potentials in 58 charged states of such stacks with glasses, and in five with h-BN. The learned potential PET-MAD proposed the forms. Each defect is in its lowest held charge, and a group such as OH is whole unless a note says otherwise. A layer's band edges are calculated apart, in the same functional on a k-mesh, and lined up by the potential at its inner atoms. They are the bulk material's, and lack a thin layer's confinement, though a monolayer's are those of the lone sheet. A crystal's have r²SCAN's shift from spin–orbit coupling, which nothing else has, and a glass's lie in the tails of its bands. Against 10 measured activation energies of H₂'s reaction with dangling bonds and of the H's loss, with zero-point terms, HSE06 was 0.35 eV off on average (16% of their size). That missed our marks, but beat predicting no change between like cases. The others' mean misses were: HISS 0.36 eV (17%), r²SCAN 0.39 eV (18%). At the Si and Ge of a channel, its barriers counted from H₂ in the gas were on average 0.33 eV too low (21%), and its energies to free an H atom 0.48 eV too high (18%). Some of the measured barriers count from H₂ dissolved in the oxide, which could move that first error by 0.1 eV (6%) either way. Those are all in Si, SiGe, SiC or SiO₂, and no other material's, passivant's or step's energy was checked. r²SCAN's anharmonic X–H stretches were on average 2.6% from 12 measured ones, some of them on free surfaces. That failed our check, as it did no better between like cases than predicting no change. Against 10 measured levels of dangling bonds at Si and SiC under SiO₂, HSE06 was 0.58 eV off on average (28% of the gap). That failed our check, as it did no better between like cases than predicting no change. On Si its +1/0 levels were on average 0.31 eV too low (28%), and its 0/−1 levels 0.13 eV too high (12%). On SiC those of a C adatom over a second-layer C, which may not be the measured centre, were 2.01 eV too high (62%). Against 46 measured levels of main-group defects in bulk crystals, placed in the middle of such stacks' channels, HSE06 gave a value for 43, and was 0.13 eV off on average (7% of the gap). That missed our marks, but beat predicting no change between like cases. Against 24 measured levels of transition metals placed likewise, HSE06 was 0.18 eV off on average (13% of the gap). That passed our check. Against 9 measured levels in insulators, which are less surely assigned, HSE06 gave a value for 7, and was 0.54 eV off on average (8% of the insulator's calculated gap), mostly too low. That missed our marks, but beat predicting no change between like cases. Against 36 measured valence offsets at insulators, HSE06 was 0.73 eV off on average (36% of their size), mostly too low. That missed our marks, but beat predicting no change between like cases. HSE06's isotropic hyperfine couplings were a median of 22% from 9 measured ones. That missed our marks, but beat predicting no change between like cases."}], "members": [{"member": "Mo: a vacancy of S, with monolayer MoS₂", "note": "In HSE06's charge +2 the group has come apart, as H200 has left it. In HSE06's charge +1 the group has come apart, as H200 has left it. Bare: In r²SCAN charge −1 lies 0.12 eV lower, by its relaxation alone, once the defect has moved to a site nearby, which isn't counted here. With the passivant: In r²SCAN charge 0 lies 0.17 eV lower, by its relaxation alone, once the defect has moved to a site nearby, which isn't counted here. With the passivant: In HSE06's charge +2 the whole sheet has slid along the film, as only so small a cell allows. That is in its energy.", "HSE06": 0.56, "HISS": 0.62, "TASK": 0.37, "r²SCAN": 0.31}, {"member": "W: a vacancy of S, with monolayer WS₂", "note": "In HSE06's charge +2 the group has come apart, as H200 has left it. In HSE06's charge +1 the group has come apart, as H200 has left it. With the passivant: In r²SCAN charge 0 lies 0.11 eV lower, by its relaxation alone, once the defect has moved to a site nearby, which isn't counted here.", "HSE06": 0.18, "HISS": 0.23, "TASK": 0.09, "r²SCAN": 0.01}], "agreement": {"margin": 0.05, "HISS against HSE06": {"on_each_member's_sign": {"agree": 2, "disagree": 0}, "on_each_pair's_order": {"agree": 1, "disagree": 0}, "mean_difference": 0.055, "mean_absolute_difference_as_percent_of_the_mean_size": 14.9, "mean_absolute_difference_in_changes_between_members_as_percent_of_their_mean_size": 2.6}, "TASK against HSE06": {"on_each_member's_sign": {"agree": 2, "disagree": 0}, "on_each_pair's_order": {"agree": 1, "disagree": 0}, "mean_difference": -0.14, "mean_absolute_difference_as_percent_of_the_mean_size": 37.8, "mean_absolute_difference_in_changes_between_members_as_percent_of_their_mean_size": 26.3}, "r²SCAN against HSE06": {"on_each_member's_sign": {"agree": 1, "disagree": 0, "too_close_to_tell": 1}, "on_each_pair's_order": {"agree": 1, "disagree": 0}, "mean_difference": -0.21, "mean_absolute_difference_as_percent_of_the_mean_size": 56.8, "mean_absolute_difference_in_changes_between_members_as_percent_of_their_mean_size": 21.1}}}]}